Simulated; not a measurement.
{"formula": "TiFeZn", "space_group": "I4mm", "property": "Bader charges", "method": {"name": "r²SCAN, with Bader's analysis of the density", "program": "our DFT code", "known_error": "In our tests on over 100 crystals, our DFT code's and VASP's mean charges of an element differed by 0.01 e in the median, and by about 0.3 e at most, in perchlorates, where our DFT code's match a calculation with all the electrons."}, "notes": ["A Bader charge is not an oxidation state: in a salt it's usually smaller, and in an alloy it also counts how the atoms share the space.", "Our own script averages the atoms' charges, and gives any maximum of the density on a bond between two like atoms of a non-metal or metalloid to those atoms.", "Electrons between the atoms, as in an electride, count as an atom's unless the density has a maximum there.", "The remaining notes are on the crystal's structure and ground state.", "r²SCAN puts the magnetic metals Cr, Fe and Co too low in energy beside many of their compounds, so one that has been made can seem unstable, most of all where that element is among its competing phases.", "r²SCAN can give a metal moments that are too large, or that the real one lacks, and can choose the wrong order."], "structure": {"cell": {"a": 3.133, "c": 8.512}, "sites": [["Ti", "2a", 0, 0, 0], ["Fe", "2a", 0, 0, 0.3505], ["Zn", "2a", 0, 0, 0.6851]], "relaxed_in": "r²SCAN", "starting_structure": "a calculated one from the Alexandria database"}, "values": {"mean_charges_e": {"Ti": 1.2, "Fe": -0.66, "Zn": -0.55}, "mean_basin_volumes_Å3": {"Ti": 10.6, "Fe": 15.5, "Zn": 15.6}}, "ground_state": {"method": "r²SCAN", "program": "our DFT code", "energy_above_hull_meV_per_atom": 125, "magnetic_order": "ferrimagnetic"}, "run_times": {"this_property": ["Our DFT code, r²SCAN single point with Bader charges (3 atoms, 5,400 k-points, spin-polarised): 92 s on 4 vCPUs (Intel Xeon)."]}}